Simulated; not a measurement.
{"formula": "C7H9NO3", "space_group": "P2_1/c", "property": "electric field gradients and quadrupole couplings", "method": {"name": "r²SCAN+rVV10", "program": "dft", "known_error": "In our tests on 74 crystals, 83 quadrupole couplings of various elements lay typically 10% from the measured ones, and within 25% four times in five, though small ones can be far off."}, "notes": ["The gradients are for atoms at rest. Vzz is the tensor's principal value of largest size. A coupling is the size of eQVzz/h, for the isotope's tabulated quadrupole moment Q (Stone, IAEA, INDC(NDS)-0833, 2021). A site's number counts its element's sites in the structure's order.", "Our tests had no ²H, and no ¹⁴N in a molecule. Where water or a CH₃, NH₃ or NH₄ group turns, a measured coupling is an average, and can be far smaller.", "The remaining notes are on the crystal's structure and ground state.", "In a crystal of molecules, the gap in r²SCAN+rVV10 was typically 35 to 45% narrower than by G₀W₀ in our tests."], "values": {"sites": {"C1": {"Vzz_1e21_V_per_m2": 3.3, "asymmetry": 0.13}, "C2": {"Vzz_1e21_V_per_m2": 3.6, "asymmetry": 0.31}, "C3": {"Vzz_1e21_V_per_m2": 2.23, "asymmetry": 0.14}, "C4": {"Vzz_1e21_V_per_m2": 1.44, "asymmetry": 0.52}, "C5": {"Vzz_1e21_V_per_m2": 3.33, "asymmetry": 0.08}, "C6": {"Vzz_1e21_V_per_m2": 2.1, "asymmetry": 0.3}, "C7": {"Vzz_1e21_V_per_m2": -3.48, "asymmetry": 0.35}, "H1": {"Vzz_1e21_V_per_m2": 2.93, "asymmetry": 0.06, "isotope": "2H", "quadrupole_coupling_size_MHz": 0.203, "highest_NQR_line_MHz": 0.155}, "H2": {"Vzz_1e21_V_per_m2": 3.29, "asymmetry": 0.01, "isotope": "2H", "quadrupole_coupling_size_MHz": 0.228, "highest_NQR_line_MHz": 0.171}, "H3": {"Vzz_1e21_V_per_m2": 2.9, "asymmetry": 0.04, "isotope": "2H", "quadrupole_coupling_size_MHz": 0.2, "highest_NQR_line_MHz": 0.152}, "H4": {"Vzz_1e21_V_per_m2": 2.28, "asymmetry": 0.02, "isotope": "2H", "quadrupole_coupling_size_MHz": 0.158, "highest_NQR_line_MHz": 0.119}, "H5": {"Vzz_1e21_V_per_m2": 2.9, "asymmetry": 0.08, "isotope": "2H", "quadrupole_coupling_size_MHz": 0.201, "highest_NQR_line_MHz": 0.154}, "H6": {"Vzz_1e21_V_per_m2": 2.57, "asymmetry": 0.02, "isotope": "2H", "quadrupole_coupling_size_MHz": 0.177, "highest_NQR_line_MHz": 0.134}, "H7": {"Vzz_1e21_V_per_m2": 2.68, "asymmetry": 0.01, "isotope": "2H", "quadrupole_coupling_size_MHz": 0.185, "highest_NQR_line_MHz": 0.139}, "H8": {"Vzz_1e21_V_per_m2": 2.84, "asymmetry": 0.06, "isotope": "2H", "quadrupole_coupling_size_MHz": 0.196, "highest_NQR_line_MHz": 0.15}, "H9": {"Vzz_1e21_V_per_m2": 2.24, "asymmetry": 0.18, "isotope": "2H", "quadrupole_coupling_size_MHz": 0.155, "highest_NQR_line_MHz": 0.123}, "O1": {"Vzz_1e21_V_per_m2": -11.7, "asymmetry": 0.68, "isotope": "17O", "quadrupole_coupling_size_MHz": 7.26, "highest_NQR_line_MHz": 2.02}, "O2": {"Vzz_1e21_V_per_m2": -11.4, "asymmetry": 0.78, "isotope": "17O", "quadrupole_coupling_size_MHz": 7.03, "highest_NQR_line_MHz": 1.93}, "O3": {"Vzz_1e21_V_per_m2": 13.4, "asymmetry": 0.52, "isotope": "17O", "quadrupole_coupling_size_MHz": 8.3, "highest_NQR_line_MHz": 2.38}, "N": {"Vzz_1e21_V_per_m2": 1.14, "asymmetry": 0.42, "Vzz_axis": "towards a neighbouring H", "isotope": "14N", "quadrupole_coupling_size_MHz": 0.562, "highest_NQR_line_MHz": 0.48}}}, "structure": {"cell": {"a": 6.035, "b": 19.701, "c": 7.591, "beta": 126.93}, "sites": [["C", "4e", 0.0142, 0.153, 0.1017], ["C", "4e", 0.0678, 0.5653, 0.6725], ["C", "4e", 0.0809, 0.6997, 0.3209], ["C", "4e", 0.1699, 0.6161, 0.5914], ["C", "4e", 0.366, 0.7107, 0.4399], ["C", "4e", 0.4474, 0.1749, 0.8682], ["C", "4e", 0.4578, 0.6273, 0.709], ["H", "4e", 0.0631, 0.2265, 0.3324], ["H", "4e", 0.1248, 0.589, 0.1925], ["H", "4e", 0.2344, 0.1434, 0.1923], ["H", "4e", 0.2146, 0.5091, 0.2867], ["H", "4e", 0.2257, 0.1821, 0.7753], ["H", "4e", 0.2291, 0.5381, 0.0786], ["H", "4e", 0.4605, 0.5639, 0.3397], ["H", "4e", 0.441, 0.7471, 0.3794], ["H", "4e", 0.4688, 0.0635, 0.5787], ["O", "4e", 0.1858, 0.0517, 0.9386], ["O", "4e", 0.2488, 0.5375, 0.858], ["O", "4e", 0.3547, 0.0929, 0.6065], ["N", "4e", 0.2558, 0.5503, 0.2231]], "relaxed_in": "r²SCAN+rVV10", "starting_structure": "a measured one from the Crystallography Open Database"}, "ground_state": {"method": "r²SCAN+rVV10", "program": "dft", "energy_above_hull_meV_per_atom": 122, "magnetic_order": "none"}, "notes_on_the_results": {"notes": ["By Löwdin's projections, N's p orbital along the axis of Vzz holds 1.39 electrons, and the two across it 1.43 each on average. These counts move charge from anions to cations, so they compare only between sites with like neighbours, and to about 0.03 electron. In our tests an imbalance of under 0.2 electron followed the gradient poorly."]}, "run_times": {"this_property": ["r²SCAN+rVV10 single point with electric field gradients (80 atoms, 50 k-points): 27 s on 16 vCPUs (Intel Xeon).", "r²SCAN+rVV10 single point (80 atoms, 50 k-points): 78 s on 16 vCPUs (Intel Xeon).", "Together these used 28 vCPU-minutes."]}}